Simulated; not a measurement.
{"formula": "Co2AlSi2", "space_group": "P-3m1", "property": "dilute substitutional solute", "of": {"solute": "Sb"}, "method": {"name": "r²SCAN supercell, relaxed in a fixed cell and corrected for its strain", "program": "dft", "known_error": "In pure non-magnetic metals, plain r²SCAN missed 22 measured heats of solution by 0.13 eV on average and up to 0.5, 32 changes of volume by 0.6 Å³ and up to 3.8, with transition metals' the worst, and 18 bindings with a vacancy by 0.07 eV and up to 0.2, and all three heats at saturation were 0.3 to 0.7 eV too high; no compound was checked."}, "notes": ["One atom of Sb took the place of one of Si or Al or Co in a supercell of 70 atoms that repeats every 10.0 Å, and the atoms were relaxed in the fixed cell. Each of three unlike sites was calculated.", "The remaining notes are on the crystal's structure and ground state.", "A real form can lie above another if it is made at high pressure or temperature. DFT can also misrank two forms, as r²SCAN puts rutile above anatase, and hcp Co above bcc.", "r²SCAN puts the magnetic metals Cr, Fe and Co too low in energy beside many of their compounds, so one that has been made can seem unstable, most of all where that element is among its competing phases."], "values": {"replaces": "Si", "heat_of_solution_from_its_element_eV": 1.55, "chemical_potential_of_the_replaced_atom_for_that_heat_from_its_element_eV": -0.2, "heat_of_solution_at_saturation_eV": 1.79, "change_of_volume_Å3_per_solute_atom": 9.6}, "structure": {"cell": {"a": 3.894, "c": 4.583}, "sites": [["Co", "2d", "1/3", "2/3", 0.1618], ["Al", "1a", 0, 0, 0], ["Si", "2d", "1/3", "2/3", 0.6519]], "relaxed_in": "r²SCAN", "starting_structure": "a calculated one from the Materials Project"}, "ground_state": {"method": "r²SCAN", "program": "dft", "energy_above_hull_meV_per_atom": 31, "magnetic_order": "none"}, "notes_on_the_results": {"notes": ["Its heat of solution on Si is 1.55 eV, counted from rhombohedral Sb (space group R-3m). That is for the growth of the host that favours the solute most, with a chemical potential, counted from the element at 0 K, of −0.20 eV for Si, in equilibrium with solid CoSi₂ from the Materials Project, solid Co₆Al₅Si from Alexandria and solid Co₂Al₃Si (structure by analogy). The heat would be 2.22 eV on Al and 4.07 eV on Co, in the growth that favours each. At saturation the heat on Si is 1.79 eV, with chemical potentials, counted from the elements at 0 K, of −0.24 eV for Sb and −0.20 eV for Si, in equilibrium with solid CoSi₂ from the Materials Project, solid Co₆Al₅Si from Alexandria, solid Co₂Al₃Si (structure by analogy) and solid AlSb from the Materials Project. That heat depends on how stable solid Co₆Al₅Si and solid Co₂Al₃Si really are, for which only a predicted structure was used. The higher the heat at saturation, the less dissolves.", "With the Sb on Si, relaxing moves the nearest atoms: 5 Co by 0.07 Å outwards on average; 3 Si by 0.14 Å outwards. The Sb ends 0.06 Å off the site, and as nearest neighbours has 5 Co at 2.33 to 2.48 Å and 3 Si at 2.76 Å. By the cell's stress and the host's bulk modulus, each atom of Sb would swell the crystal by 9.6 Å³, or 80% of a mean atom's volume. For the fixed cell's strain, 0.04 eV has been taken off its energy there. For a large misfit, larger cells changed the heats by up to 0.2 eV in our three tests, and may change them by more. This state has no moments, and no run started with one on the solute.", "On Al the Sb would change the volume by +8.0 Å³, and has 6 Co at 2.40 Å and 6 Si at 2.87 Å. On Co it would change the volume by +19.0 Å³, and has 5 Si at 2.45 to 2.82 Å, 3 Co at 2.60 Å and 3 Al at 2.62 Å.", "No site between the atoms was calculated. Each cell was relaxed again after the Sb had been pushed 0.3 Å off its place, so that no symmetry could hold it. That gained no more than 0.02 eV. A lower form may still have been missed. Zero-point motion and the entropy of vibrations are left out.", "The remaining notes are on the crystal's structure and ground state.", "The crystal lies 31 meV per atom above another structure of this formula, one from our own calculations in space group P3m1."]}, "run_times": {"this_property": ["Choice of a supercell: 3 s on 16 vCPUs (AMD EPYC).", "r²SCAN single point (5 atoms, 2,520 k-points): 24 s on 4 vCPUs (AMD EPYC).", "r²SCAN single point, 2 runs (5 atoms, 2,520 k-points): 43 s each on 4 vCPUs (AMD EPYC).", "r²SCAN single point, 6 runs (70 atoms): from 71 s (3×3×3 k-mesh, spin-polarised) to 5.3 min (180 k-points) on 16 vCPUs (AMD EPYC), summing to 19 min.", "r²SCAN relaxation in a fixed cell, 9 runs (70 atoms, 3×3×3 k-mesh): from 45 s (4 steps) to 2.2 min (5 steps) on 16 vCPUs (AMD EPYC), summing to 13 min.", "Together these used 8.6 vCPU-hours.", "Its runs, timed or not, include those on the perfect crystal, but not any shared ones behind its elements' energies and its competing phases."]}}